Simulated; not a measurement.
{"step": "RuCl* + H* → Ru* + HCl*", "face": "CsCl-type RuSi(110)", "about": "Part of a network of reactions for the thermal atomic layer deposition of RuSi on itself. The slab was cut from the crystal at rev-vdW-DF2's lattice (a = 2.931 Å), and is 6.3 Å thick, with its lowest 50% of atoms held and Ru and Si outermost. In rev-vdW-DF2 it had the lowest surface energy of 8 endings of 5 low-index faces that aren't polar, each in its smallest cell, at chemical potentials midway between those of the film's equilibria with its two neighbouring solids. In rev-vdW-DF2's tests of this slab with Cl, CO and an adatom, a finer k-mesh than the energies' moved an energy of adsorption by up to 0.03 eV (1.5%), a wider cell (where the site was the same) by 0.02 eV (1.1%), and more held layers by 0.04 eV (2.2%), where the percentages are of those energies' mean size. The film is taken to be this form of the crystal, though it may grow in another, or be amorphous.", "method": "Plane-wave PAW DFT in our DFT code. rev-vdW-DF2 made the structures and vibrations, from starts that learned potentials proposed, and r²SCAN+rVV10, optB88-vdW and RPBE are single points on those structures. optB88-vdW is close kin to rev-vdW-DF2, so their agreement shows little, and RPBE has no dispersion, so it binds large fragments too weakly. A star marks what is adsorbed. Each fragment is alone in its cell on a clean face, where a film that grows is crowded and rough. Energies are electronic, with no zero-point energy unless they say so. The slab is Ru32Si32, with its lowest 32 atoms held, in a cell of 0.97 nm² by 22.5 Å, with a dipole correction. Its k-mesh is 2×2 shifted for structures and 3×3 for energies, which are extrapolated from a Gaussian smearing of 0.2 eV. Each energy had a search for lower electronic states. rev-vdW-DF2's also tested for a magnet, and the other methods have spin only where it found one. Wavenumbers are with the slab held still, so by the reduced mass the stretch of a bond to one of its atoms is too low, by up to about half where that atom is much the lighter. Reactants and products are each at their lowest found, and apart, from runs that aren't among those timed here. Atoms count as bonded within 1.22 times the sum of their covalent radii plus 0.1 Å, and hollows of different stacking aren't told apart.", "search": "The learned potential PET-MAD began 18 scans and 40 guesses with the bonds half made, and refined the lowest, which it also tried at 24 other places. Another learned potential climbed from 32 copies of the lowest tops. DFT tried 4 of the lowest paths, and a lower one may exist. Moves between sites and conformers are taken to be faster than the step. One calculator jumped between all these structures, which is the likely cause of any warning on its trajectory's energy.", "known_errors": ["Against 15 barriers of small molecules on Ru, Rh, Ir and NiAl, derived from measurements (three are those of functionals that match molecular beams, one of them RPBE), the mean absolute error was 0.41 eV (46% of the mean size) in rev-vdW-DF2, 0.50 (55%) in r²SCAN+rVV10, 0.35 (39%) in optB88-vdW and 0.16 (18%) in RPBE. On average rev-vdW-DF2 put the 7 from the gas 0.56 eV (77%) too low, the 5 splittings on the surface 0.29 eV (31%) too low and the 3 recombinations 0.28 eV (22%) too high. In rev-vdW-DF2, 29 differences between them of over 0.2 eV (0.87 on average) were 58% off, and 86% had the right sign. So rev-vdW-DF2 missed our pass mark (0.2 eV and 25%, with differences under 50% off and 85% right in sign). RPBE met it. Trends between faces are barely tested. No measured case had a halogen, a precursor or a large ligand, or was on Mo or a silicide.", "In all 26 whole reactions that were checked against tabulated enthalpies (of metal halides, carbonyls and RuO₄), all four methods put the way from the gaseous precursor to the film too far uphill, by a mean 1.6 to 1.9 eV a molecule (47% to 57% of the mean size). Their spread doesn't show this error, and how it's shared among the steps is unknown.", "A random 162 steps were searched again on PET-MAD alone, about three times as hard and from another seed. In rev-vdW-DF2 its top was over 0.1 eV lower (about 14% of a typical barrier) in 24, and that much higher in 11. Only 10 of the lower ones were converged saddles that lead to the products, and those were at most 0.5 eV lower.", "As a test of the program alone, VASP made r²SCAN+rVV10 single points on the same structures for 1099 steps of smaller fragments without spin. Its barriers differed from our DFT code's by a mean 0.004 eV (0.6% of their mean size), and by at most 0.03."], "outcome": "The top is a saddle that was converged on DFT's forces, with a negative curvature along its mode. DFT relaxations from its two sides gave the structures before and after it. Those could stop at 0.05 eV/Å, so either may be a shelf and no true minimum.", "top_above_the_reactants_eV": {"rev-vdW-DF2": 1.56, "r²SCAN+rVV10": 1.48, "optB88-vdW": 1.54, "RPBE": 1.45, "range": "0.11 eV, 7% of their mean size (0.08 eV without RPBE)"}, "reaction_energy_eV": {"rev-vdW-DF2": 1.55, "r²SCAN+rVV10": 1.44, "optB88-vdW": 1.55, "RPBE": 1.54, "range": "0.11 eV, 7% of their mean size (0.11 eV without RPBE)", "signs": "agree"}, "rates": {"about": "By transition-state theory, at kT/h over the highest in free energy of the top and the two sides, with no tunnelling, diffusion or count of equivalent paths. Where two fragments meet, a constant is per site, and is to be multiplied by both coverages. The adsorbate's atoms vibrate harmonically on a rigid slab, with imaginary modes and those under 50 cm⁻¹ raised to that, which understates the entropy of what is loosely bound.", "°C": [200, 300, 400], "forward": {"rev-vdW-DF2_zero_point_change_to_the_top_eV": -0.01, "rev-vdW-DF2_prefactor_over_the_top_at_300_°C_per_s": "2.0e+13", "log10_rate_constant_per_s": {"rev-vdW-DF2": [-3.3, -0.4, 1.7], "r²SCAN+rVV10": [-2.4, 0.4, 2.3], "optB88-vdW": [-3.1, -0.2, 1.8], "RPBE": [-2.9, 0.1, 2.3], "range": [0.9, 0.8, 0.6], "range_without_RPBE": [0.9, 0.8, 0.6]}}, "backward": {"rev-vdW-DF2_zero_point_change_to_the_top_eV": -0.02, "rev-vdW-DF2_prefactor_over_the_top_at_300_°C_per_s": "3.8e+12", "log10_rate_constant_per_s": {"rev-vdW-DF2": [12.7, 12.7, 12.7], "r²SCAN+rVV10": [12.4, 12.5, 12.5], "optB88-vdW": [12.9, 12.9, 12.8], "RPBE": [13.0, 13.1, 13.1], "range": [0.6, 0.6, 0.6], "range_without_RPBE": [0.5, 0.4, 0.3]}}}, "in_rev-vdW-DF2": {"apart": {"RuCl*": "Ru to 2 Ru and 2 Si", "H*": "H to 1 Ru", "Ru*": "Ru to 2 Ru and 2 Si", "HCl*": "Cl to 1 Ru"}, "along_the_path": {"before": {"eV_against_the_top_on_the_structures_mesh": -1.57, "parting_Ru1–Cl2_Å": 2.21, "forming_Cl2–H3_Å": 4.4, "bonded": "Ru to 2 Ru and 2 Si; H to 1 Ru"}, "top": {"eV_against_the_top_on_the_structures_mesh": 0.0, "parting_Ru1–Cl2_Å": 4.37, "forming_Cl2–H3_Å": 1.32, "bonded": "Ru to 2 Ru and 2 Si"}, "after": {"eV_against_the_top_on_the_structures_mesh": -0.01, "parting_Ru1–Cl2_Å": 4.12, "forming_Cl2–H3_Å": 1.33, "bonded": "Ru to 2 Ru and 2 Si"}}, "at_the_top": {"bonds_to_the_slab_Å": {"Ru1–Si(s)": [2.26, 2.27], "Ru1–Ru(s)": [2.6, 2.69]}, "own_bonds_Å": {"Cl2–H3": 1.32}, "bader_charge_e": -0.7, "bader_charges_e": {"Ru1": -0.64, "Cl2": -0.33, "H3": 0.27}, "work_function_eV": {"clean": 5.14, "with_it": 4.95}, "d_band_centre_of_the_bonded_atoms_when_clean_eV": -1.33, "moment_of_the_cell_μB": 1.05, "largest_move_of_a_slab_atom_Å": 0.3, "wavenumbers_cm-1": "18i 34 39 74 167 190 203 223 2443", "structure_Å": "Ru1 0.00 0.00 1.49; Cl2 -3.71 -1.66 3.10; H3 -4.19 -2.51 2.21; Si(s) 1.07 1.38 0.05; Si(s) -0.90 -1.43 -0.03; Ru(s) 1.76 -1.25 -0.11; Ru(s) -1.68 1.19 -0.10"}}, "notes": ["In RPBE the top lies below the reactants or the products, so the barrier is only the rise to the higher of those."], "run_times": ["a search for a fragment's poses with the learned potential PET-MAD (66 atoms): 93 s on 16 vCPUs (AMD EPYC).", "a search for a step's saddles with the learned potential PET-MAD (67 atoms): 1,514 s on 16 vCPUs (AMD EPYC).", "rev-vdW-DF2 search for a saddle and its ends in our DFT code, with the learned potential PET-MAD choosing the steps, 2 runs (67 atoms): 992 to 1,002 s each on 16 vCPUs (AMD EPYC).", "rev-vdW-DF2 relaxation of a slab in our DFT code (64 atoms): 22 s on 16 vCPUs (AMD EPYC).", "rev-vdW-DF2 single point on a slab in our DFT code, with a search for lower electronic states, 3 runs (64 to 67 atoms): 13 to 199 s each on 16 vCPUs (AMD EPYC).", "r²SCAN+rVV10 single point on a slab in our DFT code, with a search for lower electronic states, 2 runs (64 to 67 atoms): 57 to 327 s each on 16 vCPUs (AMD EPYC, Intel Xeon).", "optB88-vdW single point on a slab in our DFT code, with a search for lower electronic states, 2 runs (64 to 67 atoms): 25 to 188 s each on 16 vCPUs (AMD EPYC).", "RPBE single point on a slab in our DFT code, with a search for lower electronic states, 2 runs (64 to 67 atoms): 15 to 160 s each on 16 vCPUs (AMD EPYC).", "searches for saddles and their ends with a learned potential, and not DFT (67 atoms): 33 s on one shared H100.", "rev-vdW-DF2 force constants of an adsorbate by finite differences in our DFT code (67 atoms): 299 s on 16 vCPUs (AMD EPYC)."]}